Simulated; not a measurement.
{"formula": "ScPd2ZnGa2", "space_group": "P-3m1", "property": "Bader charges", "method": {"name": "r²SCAN, with Bader's analysis of the density", "program": "our DFT code", "known_error": "In our tests on over 100 crystals, our DFT code's and VASP's mean charges of an element differed by 0.01 e in the median, and by about 0.3 e at most, in perchlorates, where our DFT code's match a calculation with all the electrons."}, "notes": ["A Bader charge is not an oxidation state: in a salt it's usually smaller, and in an alloy it also counts how the atoms share the space.", "Our own script averages the atoms' charges, and gives any maximum of the density on a bond between two like atoms of a non-metal or metalloid to those atoms.", "Electrons between the atoms, as in an electride, count as an atom's unless the density has a maximum there."], "structure": {"cell": {"a": 4.329, "c": 5.924}, "sites": [["Sc", "1a", 0, 0, 0], ["Pd", "2d", "1/3", "2/3", 0.2934], ["Zn", "1b", 0, 0, 0.5], ["Ga", "2d", "1/3", "2/3", 0.7464]], "relaxed_in": "r²SCAN", "starting_structure": "a calculated one from the Alexandria database"}, "values": {"mean_charges_e": {"Sc": 1.59, "Pd": -0.96, "Zn": 0.24, "Ga": 0.04}, "mean_basin_volumes_Å3": {"Sc": 11.2, "Pd": 20.1, "Zn": 13.3, "Ga": 15.7}}, "ground_state": {"method": "r²SCAN", "program": "our DFT code", "energy_above_hull_meV_per_atom": 87, "magnetic_order": "none"}, "run_times": {"this_property": ["Our DFT code, r²SCAN single point with Bader charges (6 atoms, 972 k-points): 19 s on 4 vCPUs (AMD EPYC)."]}}